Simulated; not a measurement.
{"formula": "GdOs2Al2B", "space_group": "P4/mmm", "property": "relaxed structure and formation energy", "method": {"name": "r²SCAN", "program": "our DFT code", "known_error": "On alloys and other crystals with few anions or none in our tests, it missed measured formation enthalpies by 0.05 eV per atom and volumes by 1.5% on average. Its competing phases and elements may have used any of our builds. Put on one zero, their energies agreed within 0.13 meV per atom in nine of ten, but about one magnetic run in fifty ended in another state."}, "notes": ["A learned potential took the relaxation's first steps, and DFT finished it. No distortion of lower symmetry was looked for, except any that an order of spins or orbitals brings, so the crystal may be unstable against one.", "The values with spin–orbit coupling rest on a further run, with no atom moved and the spins started along c. All the others leave it out. In our tests on six compounds, our DFT code and VASP differed by 0.01 eV per atom on average in the coupling's effect on the formation energy.", "The hull is built from a list of measured and predicted phases of these elements, in the same method. Most of those were relaxed by a learned potential and then loosely by DFT, which in a few left the potential's cell as it was.", "In our tests the cohesive energies of 22 transition metals missed by 0.4 eV per atom on average, and a compound carries its elements' errors in proportion.", "The states at the Fermi level are averaged over about 0.1 eV.", "Our list of phases has no other structure of this formula, so none was compared.", "r²SCAN can choose the wrong magnetic order in a metal."], "values": {"formation_energy_eV_per_atom": -0.564, "energy_above_hull_meV_per_atom": 15, "cohesive_energy_eV_per_atom": 6.17, "band_gap_eV": 0.0, "states_at_fermi_level_per_eV_per_atom": 0.35, "unenhanced_sommerfeld_coefficient_mJ_per_K2_per_mol_of_atoms": 0.83, "density_g_per_cm3": 10.36, "volume_Å3_per_atom": 16.1, "magnetic_order": "ferromagnetic", "kind_of_order_is_decided_in_this_method": true, "net_moment_μB_per_formula_unit": 7.21, "formation_energy_with_spin_orbit_eV_per_atom": -0.549, "band_gap_with_spin_orbit_eV": 0.0, "states_at_fermi_level_with_spin_orbit_per_eV_per_atom": 0.37, "dimensions_of_bonding": 3, "is_polar": false, "nearest_neighbours_Å": {"Os–B": 2.1, "Os–Al": 2.54, "Gd–B": 2.74}, "neighbours": {"Gd": "2 B at 2.74 Å (180° apart), 8 Al at 3.24 Å and 8 Os at 3.45 Å", "Os": "2 B at 2.10 Å (180° apart), 4 Al at 2.54 Å, 4 Os at 2.97 Å and 4 Gd at 3.45 Å", "Al": "4 Os at 2.54 Å, 2 Al at 2.61 and 2.87 Å and 4 Gd at 3.24 Å", "B": "4 Os at 2.10 Å and 2 Gd at 2.74 Å [BOs₄Gd₂ octahedron]"}, "lowest_mixture_of_other_formulas": [{"formula": "Gd2Os2AlB2", "space_group": "C2/c", "share_of_atoms": 0.467, "formation_energy_eV_per_atom": -0.58, "structure_is_by_analogy": true}, {"formula": "OsAl2", "space_group": "I4/mmm", "share_of_atoms": 0.4, "formation_energy_eV_per_atom": -0.632, "structure_is_from": "the Materials Project"}, {"formula": "GdOs2B2", "space_group": "Fddd", "share_of_atoms": 0.083, "formation_energy_eV_per_atom": -0.514, "structure_is_from": "the Materials Project"}, {"formula": "GdOs2", "space_group": "P6_3/mmc", "share_of_atoms": 0.05, "formation_energy_eV_per_atom": -0.249, "structure_is_from": "the Materials Project"}], "energy_above_that_mixture_meV_per_atom": 15}, "structure": {"cell": {"a": 4.2, "c": 5.475}, "sites": [["Gd", "1a", 0, 0, 0], ["Os", "2e", 0, 0.5, 0.5], ["Al", "2h", 0.5, 0.5, 0.2379], ["B", "1b", 0, 0, 0.5]], "relaxed_in": "r²SCAN", "before_relaxation": {"source": "a calculated one, made by putting other elements into a structure from the Materials Project or the Crystallography Open Database and relaxing it with the learned potential PET-OMat", "space_group": "P4/mmm", "cell": {"a": 4.222, "c": 5.489}, "sites": [["Gd", "1a", 0, 0, 0], ["Os", "2e", 0, 0.5, 0.5], ["Al", "2h", 0.5, 0.5, 0.2364], ["B", "1b", 0, 0, 0.5]]}}, "notes_on_the_results": {"notes": ["The formation energy is relative to ferromagnetic hcp Gd, hcp Os, fcc Al and α-rhombohedral B.", "The relaxed crystal is itself among the listed phases, one from OQMD."]}, "run_times": {"relaxation_and_ground_state": ["The learned potential PET-OMat, first guess at the structure, which DFT may not use (6 atoms): 10 s on 4 vCPUs (Intel Xeon).", "Our DFT code, r²SCAN single point, 11 runs (spin-polarised): from 4 s (6 atoms, 400 k-points, light settings) to 25 s (6 atoms, 864 k-points) on 4 vCPUs, summing to 1.7 min.", "Our DFT code, r²SCAN single point, 3 runs (spin-polarised): from 6 s (12 atoms, 432 k-points) to 22 s (24 atoms, 216 k-points) on 16 vCPUs (AMD EPYC), summing to 37 s.", "Our DFT code, r²SCAN relaxation (6 atoms, 392 k-points, spin-polarised, 6 steps): 13 s on 4 vCPUs (AMD EPYC 9R45).", "Our DFT code, r²SCAN relaxation, 2 runs (spin-polarised, 4 steps): 9 s (12 atoms, 432 k-points) and 30 s (24 atoms, 216 k-points) on 16 vCPUs (AMD EPYC).", "Our DFT code, r²SCAN single point with band energies (6 atoms, 864 k-points, bands at 205 k-points, spin-polarised): 7 s on 16 vCPUs (AMD EPYC).", "Our DFT code, r²SCAN single point with density of states (6 atoms, 216 k-points, 1,728-point k-mesh for the density of states, spin-polarised): 11 s on 4 vCPUs (AMD EPYC).", "Our DFT code, r²SCAN+SOC single point with density of states (6 atoms, 216 k-points, 1,728-point k-mesh for the density of states): 8 s on 16 vCPUs (AMD EPYC).", "Together these used 33 vCPU-minutes."]}}